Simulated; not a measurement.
{"formula": "NaAg2Bi3S6", "space_group": "C2/m", "property": "orbital make-up of the electronic states", "method": {"name": "r²SCAN, with Löwdin's projections of the states", "program": "our DFT code", "known_error": "In our tests on 61 crystals, our DFT code and VASP agreed within 0.05 eV on a centre and 1 point on a share nine times in ten, but another choice of orbitals often changes a share by 10 to 60% of itself, and typically moves a centre by 0.1 eV, or by 0.3 for an early metal's d and 0.7 for a metal's p."}, "notes": ["Our DFT code projects the states on free atoms' orbitals, made orthogonal by Löwdin's method, and our own script averages over energy, so counts and shares are approximate.", "A shell's centre is the mean energy of the middle 80% of its filled states, over all its element's atoms, and its marks are the means around their 10% and 90% points. Its count includes its share of the bonds, so a formally empty shell has one too.", "Energies are from the valence-band top, and states are counted down to −12 eV, or −17 for Bi 6s, Bi 6p and S 3p. A shell may have gaps between its marks, so its centre is a mean and needn't be a level. Weight in a distant band can pull a mark far out, and the centre too.", "The shares of the highest filled and the lowest empty state are means over any states that are degenerate with them. Those within 0.3 eV can differ, since a flatter band nearby can outweigh that state.", "The rest of the states lies in shells that aren't named, such as most elements' outer s, or in no orbital, as between the atoms. Most metals' empty p shells aren't projected on, so their neighbours' counts and shares take in part of that weight.", "These states are calculated without spin–orbit coupling, which would split Bi 6p.", "The remaining notes are on the crystal's structure and ground state.", "r²SCAN puts Cu's and Ag's filled d levels too high, so such a compound's gap is typically 0.6 to 1.1 eV too narrow, and can close.", "With spin–orbit coupling a gap in r²SCAN is usually too narrow, so it needn't be nearer the real one than the gap without."], "structure": {"cell": {"a": 17.39, "b": 4.029, "c": 7.986, "beta": 102.53}, "sites": [["Na", "2a", 0, 0, 0], ["Ag", "4i", 0.3352, 0, 0.6709], ["Bi", "2c", 0, 0, 0.5], ["Bi", "4i", 0.3323, 0, 0.1701], ["S", "4i", 0.1685, 0, 0.0856], ["S", "4i", 0.1688, 0, 0.5803], ["S", "4i", 0.4987, 0, 0.7455]], "relaxed_in": "r²SCAN", "starting_structure": "a calculated one from the Alexandria database"}, "values": {"filled_shells": {"Ag 4d": {"electrons_per_atom": 9.9, "centre_eV": -3.15, "lower_mark_eV": -4.2, "upper_mark_eV": -1.6}, "Bi 6s": {"electrons_per_atom": 2.0, "centre_eV": -10.33, "lower_mark_eV": -13.9, "upper_mark_eV": -3.2}, "Bi 6p": {"electrons_per_atom": 2.2, "centre_eV": null, "lower_mark_eV": null, "upper_mark_eV": -1.9}, "S 3p": {"electrons_per_atom": 4.8, "centre_eV": -2.78, "lower_mark_eV": -5.1, "upper_mark_eV": -0.9}}, "shares_within_0.3_eV_of_the_valence_band_top_percent": {"S 3p": 70, "Ag 4d": 17, "Bi 6s": 9, "Bi 6p": 2, "the rest": 2}, "shares_within_0.3_eV_of_the_conduction_band_bottom_percent": {"Bi 6p": 63, "S 3p": 9, "Ag 4d": 1, "the rest": 27}, "shares_of_the_highest_filled_state_percent": {"S 3p": 71, "Ag 4d": 17, "Bi 6s": 9, "Bi 6p": 1, "the rest": 2}, "shares_of_the_lowest_empty_state_percent": {"Bi 6p": 66, "S 3p": 1, "Ag 4d": 1, "the rest": 32}}, "ground_state": {"method": "r²SCAN", "program": "our DFT code", "energy_above_hull_meV_per_atom": 11, "magnetic_order": "none"}, "notes_on_the_results": {"notes": ["Part of Bi 6p lies far down, among the s bands, which pull its lower mark down to −12.5 eV, and can pull its centre too, which comes out at −4.72 eV, so neither is given as a value."]}, "run_times": {"this_property": ["Our DFT code, r²SCAN single point with density of states (12 atoms, 196 k-points, 1,372-point k-mesh for the density of states): 79 s on 16 vCPUs (Intel Xeon)."]}}